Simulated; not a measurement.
{"material": "amorphous Sb₂₄Ge₁₆Se₆₀", "family": "selector and phase-change alloys", "design": {"base": "Se", "second": "Ge", "second_percent": 16, "third": "Sb", "third_percent": 24, "fourth": null, "fourth_percent": 0}, "nominal_atomic_percent": {"Ge": 16.0, "Sb": 24.0, "Se": 60.0}, "method": "One cell of this glass, which learned potentials quenched from the melt and DFT then relaxed. One cell's values scatter about the glass's. The melts were cooled under a load, which was chosen to bring six trial glasses near their measured densities. So fast a quench leaves more disorder than a real glass has, and the composition may really crystallise or unmix. VASP then calculated the cells in r²SCAN+rVV10 at one k-point, without spin. A cell counts as relaxed if no force is over 0.15 eV/Å. A learned potential proposes how the ions follow a strain or a field, and directions in which it slides are pinned. That can leave one cell's modulus a fifth too high. The moduli are Voigt's averages, an upper bound. Neighbours are counted within 0.4 Å of the sum of their covalent radii but not across four-membered rings, and their means are over the atoms. The mean bond length averages each kind of bond's median. The formation energy is from the elements' crystals and molecules, whose runs had their own cutoff and k-meshes, with no correction. The electrons' responses are plain r²SCAN's. The spectrum is of independent electrons on a finer mesh, with the empty bands raised by HSE06's shift. Tauc's line is fitted where α is 100,000 to 400,000 per cm. The index is at 1550 nm, from that spectrum alone. The index leaves out the defects' absorption, below the Tauc gap or under 0.25 eV in r²SCAN. A nearly gapless cell's index can be a fifth from the others'.", "check_against_measurements": {"summary": "Against measurements on chalcogenide films and glasses, this method's mean error, and its root-mean-square error in a change, were: density 3% low and 4% (32 cases, and 1 with no value); Young's modulus 14% low and 20% (32 cases); index 7% high and 11% (18 cases); dielectric constant κ 4% high and 24% (8 cases, and 2 with no value); Tauc gap 22% low and 29% (27 cases). Over amorphous materials of all sorts, they were 1% high and 2% for 50 bond lengths, and 1% high and 13% for 53 coordination numbers. Between like materials the Tauc gap did no better than predicting no change. There were too few cases to judge dielectric constant κ. No formation energy or thermal conductivity was compared.", "properties": {"density": {"bar": "met", "least_change_taken_as_resolved": "10%"}, "Young's modulus": {"bar": "missed, with an error in a change of 20%, against a bar of 13% and 44% for predicting no change", "least_change_taken_as_resolved": "22%"}, "refractive index": {"bar": "missed, with an error in a change of 11%, against a bar of 3.5% and 22% for predicting no change", "least_change_taken_as_resolved": "13%"}, "mean bond length": {"bar": "missed, with an error in a change of 2.7% among films, against a bar of 2% and 22% for predicting no change", "least_change_taken_as_resolved": "4%"}, "mean coordination number": {"bar": "missed, with an error in a change of 13% (15% among films), against a bar of 10% and 69% for predicting no change", "least_change_taken_as_resolved": "17%"}}, "failed": {"Tauc gap, between like materials": "an error in a change of 29%, against a bar of 9% and 24% for predicting no change"}}, "atoms_in_the_cell": {"Ge": 16, "Sb": 24, "Se": 60}, "density_g_per_cm3": 4.848, "youngs_modulus_gpa": 18.175, "mean_coordination": 2.56, "mean_bond_length_angstrom": 2.528, "formation_energy_ev_per_atom": -0.19, "static_dielectric_constant": 17.408, "refractive_index": 2.997, "tauc_gap_ev": 1.397, "bulk_modulus_gpa": 15.241, "shear_modulus_gpa": 6.984, "electronic_dielectric_constant": 8.936, "hse06_gap_between_levels_at_gamma_ev": 1.013, "failures": [], "structure_from_the_learned_potential": {"cubic_cell_side_angstrom": 14.452, "positions_angstrom": {"Ge": [[10.198, 4.709, 0.104], [10.766, 13.184, 2.954], [5.802, 11.179, 14.133], [9.666, 13.066, 10.727], [11.388, 0.26, 8.42], [11.187, 7.849, 1.433], [2.414, 4.265, 11.1], [9.183, 5.567, 11.191], [12.127, 11.221, 9.293], [8.965, 7.295, 2.779], [0.9, 9.803, 9.814], [6.257, 11.608, 6.268], [5.497, 3.245, 3.359], [14.017, 3.973, 12.691], [2.13, 13.106, 0.001], [6.757, 13.958, 12.51]], "Sb": [[0.048, 4.046, 5.754], [1.919, 2.079, 0.845], [0.407, 0.166, 12.003], [8.468, 11.204, 0.495], [13.361, 0.529, 4.893], [13.132, 11.196, 1.526], [4.046, 1.796, 8.738], [11.968, 6.546, 6.053], [5.995, 7.604, 1.207], [8.768, 9.073, 6.82], [3.094, 12.521, 4.694], [8.862, 2.127, 10.503], [4.981, 4.901, 7.079], [5.594, 14.375, 3.726], [7.753, 9.257, 10.991], [2.039, 9.24, 0.66], [9.11, 1.847, 1.257], [2.335, 7.808, 12.029], [6.892, 2.672, 14.012], [14.105, 12.253, 5.821], [13.711, 9.299, 6.332], [11.539, 3.97, 8.339], [2.007, 5.441, 2.652], [4.999, 8.764, 8.137]], "Se": [[13.384, 1.16, 7.42], [8.402, 11.231, 5.404], [14.37, 11.968, 9.557], [9.029, 13.616, 13.126], [3.753, 11.582, 0.97], [6.159, 7.477, 10.115], [11.288, 4.424, 10.918], [6.139, 2.606, 7.381], [9.523, 4.217, 2.3], [1.914, 13.161, 6.871], [1.043, 11.124, 3.878], [7.523, 9.396, 2.386], [0.52, 2.91, 10.551], [5.568, 12.014, 11.922], [1.401, 8.905, 7.654], [5.719, 0.315, 0.028], [5.684, 8.859, 13.386], [11.739, 11.219, 3.843], [8.433, 12.98, 2.39], [3.726, 8.245, 2.365], [12.095, 9.049, 8.353], [10.664, 2.604, 13.666], [0.347, 7.08, 1.246], [0.34, 3.409, 2.511], [7.66, 4.4, 9.812], [10.974, 11.042, 11.317], [14.074, 1.725, 14.018], [10.204, 8.247, 4.737], [10.788, 0.459, 4.587], [4.523, 10.397, 5.191], [8.232, 5.502, 13.443], [9.397, 1.511, 7.975], [11.35, 9.874, 0.115], [2.608, 6.244, 9.855], [11.686, 0.22, 10.739], [5.792, 13.93, 6.314], [2.712, 3.662, 7.466], [3.755, 1.756, 3.96], [0.298, 12.134, 13.352], [1.347, 6.214, 5.022], [13.81, 5.376, 7.969], [6.66, 0.601, 10.408], [14.309, 8.423, 11.441], [5.334, 5.283, 4.493], [3.074, 9.997, 10.707], [11.041, 12.505, 7.598], [13.247, 8.012, 2.791], [6.6, 7.856, 6.217], [9.868, 7.833, 10.969], [12.07, 13.572, 1.047], [1.895, 4.847, 13.361], [4.382, 2.987, 11.046], [12.177, 4.418, 4.605], [1.486, 14.216, 1.993], [9.93, 5.788, 7.456], [5.288, 4.002, 1.107], [11.888, 6.275, 14.196], [2.896, 0.225, 12.83], [7.397, 1.893, 3.804], [6.282, 11.005, 8.586]]}}, "structure_relaxed_by_dft": {"cubic_cell_side_angstrom": 14.457, "positions_angstrom": {"Ge": [[10.491, 4.55, 14.164], [10.721, 13.007, 3.168], [5.808, 11.166, 14.293], [9.816, 13.096, 10.895], [11.516, 0.365, 8.451], [11.261, 7.481, 1.191], [2.394, 4.049, 10.884], [9.206, 5.853, 11.002], [12.361, 11.292, 9.457], [8.887, 6.779, 1.8], [1.069, 9.768, 9.901], [6.104, 11.692, 6.416], [5.504, 3.429, 3.312], [13.943, 3.707, 12.445], [2.239, 13.09, 0.148], [6.883, 13.976, 12.528]], "Sb": [[14.438, 4.451, 5.755], [1.871, 2.108, 0.859], [0.384, 14.262, 12.132], [8.272, 11.091, 0.968], [13.453, 0.263, 4.931], [12.875, 10.642, 1.88], [4.197, 1.638, 8.579], [11.22, 6.892, 5.255], [6.038, 7.835, 1.858], [8.847, 9.091, 7.153], [3.069, 12.55, 4.579], [9.034, 2.412, 10.469], [4.939, 4.878, 7.123], [5.629, 0.024, 3.578], [8.251, 9.792, 9.994], [2.436, 8.919, 0.519], [9.024, 1.897, 1.149], [2.401, 7.505, 11.945], [6.861, 2.846, 13.911], [14.091, 12.016, 5.858], [13.707, 8.535, 6.711], [11.47, 4.285, 7.969], [2.063, 5.576, 2.48], [4.901, 8.886, 8.473]], "Se": [[13.504, 1.148, 7.403], [8.364, 11.361, 5.926], [0.178, 11.972, 9.601], [9.095, 13.583, 13.285], [3.925, 11.787, 1.255], [6.395, 8.058, 10.415], [11.202, 4.55, 10.664], [6.27, 2.681, 7.35], [9.828, 4.337, 2.013], [1.782, 13.38, 6.643], [1.046, 11.048, 3.854], [7.025, 9.934, 2.948], [0.477, 2.815, 10.26], [5.711, 11.953, 12.071], [1.589, 9.116, 7.682], [5.752, 0.465, 14.417], [5.585, 8.774, 13.884], [11.337, 10.869, 4.03], [8.401, 13.176, 2.541], [3.453, 8.33, 2.751], [12.146, 9.028, 8.76], [10.682, 2.338, 13.504], [0.69, 7.075, 0.788], [0.328, 3.557, 2.433], [7.584, 4.595, 9.831], [11.412, 11.304, 11.591], [14.065, 1.582, 13.995], [8.917, 7.071, 4.16], [10.84, 0.362, 4.685], [4.405, 10.436, 5.345], [8.487, 5.537, 13.325], [9.622, 1.765, 7.907], [11.272, 9.595, 0.099], [2.81, 6.117, 9.76], [11.668, 0.507, 10.789], [5.685, 14.032, 6.175], [2.753, 3.457, 7.335], [3.768, 1.893, 3.773], [0.404, 12.001, 13.574], [1.259, 6.482, 4.778], [13.818, 6.039, 7.803], [6.891, 0.571, 10.399], [14.409, 8.241, 11.351], [5.336, 5.412, 4.55], [3.153, 9.909, 10.991], [11.156, 12.535, 7.795], [12.728, 7.71, 3.02], [6.566, 8.043, 6.583], [9.924, 8.091, 11.142], [12.165, 13.183, 1.34], [1.779, 4.723, 13.095], [4.364, 2.764, 10.938], [12.009, 4.415, 4.791], [1.424, 14.281, 2.049], [9.64, 5.854, 7.338], [5.413, 4.275, 1.066], [12.305, 5.999, 14.006], [2.906, 0.099, 12.858], [7.408, 2.053, 3.703], [5.749, 11.367, 8.746]]}}, "run_times": ["melt and quench on a learned NEP in LAMMPS, and an anneal on PET-MAD-S 1.6, 6 runs (100 atoms): 738 to 1,038 s each on 4 vCPUs (AMD EPYC, Intel Xeon).", "r²SCAN+rVV10 relaxation in VASP, 6 runs (100 atoms): 638 to 4,307 s each on 16 vCPUs (AMD EPYC, Intel Xeon).", "r²SCAN response to a field in VASP, 4 runs (100 atoms): 2,073 to 2,987 s each on 16 vCPUs (AMD EPYC, Intel Xeon).", "r²SCAN+rVV10 force constants in VASP, 4 runs (100 atoms): 579 to 727 s each on 16 vCPUs (AMD EPYC).", "r²SCAN+rVV10 elastic constants in VASP, 6 runs (100 atoms): 868 to 1,397 s each on 16 vCPUs (AMD EPYC).", "HSE06 levels in VASP, 4 runs (100 atoms): 180 to 241 s each on 16 vCPUs (AMD EPYC).", "r²SCAN optical spectrum in VASP, 4 runs (100 atoms): 613 to 719 s each on 16 vCPUs (AMD EPYC)."]}